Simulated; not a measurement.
{"title": "On bare bixbyite In₂O₃(111), one In atom takes 1 acac", "sort": "removal by an acid", "process": "A model of a step in thermal atomic layer etching. Materials and reagents are varied systematically, so this pair needn't be a known or workable etch.", "surface": "bare bixbyite In₂O₃(111). The reacting atom is one of the top In atoms, chosen for its low coordination. It starts with 5 O as neighbours.", "notation": "Each energy is that of its equation's right side less the left, so it's negative where energy is released. What isn't in square brackets is a gas. acac is acetylacetonate.", "series": [{"series": "On oxides, a metal atom takes 1 acac", "what_changes": "the surface", "here": "bare bixbyite In₂O₃(111)"}, {"series": "On the (111) face of a bixbyite oxide, a metal atom takes 1 acac", "what_changes": "the compound", "here": "In₂O₃"}, {"series": "On bare bixbyite In₂O₃(111), one In atom takes 1 of an anionic ligand", "what_changes": "the ligand", "here": "acac"}, {"series": "On bare bixbyite In₂O₃(111), one In atom takes one acac after another", "what_changes": "their number", "here": 1}], "method": {"slab": "The slab was cut from the bulk crystal, with 3 trilayers, of which the lowest is held. Its back is bare and relaxed. For this record DFT relaxed all but the 40 held atoms of the slab's 120 (In₄₈O₇₂), in a periodic cell of 14.32 by 14.32 Å at 120° (1.78 nm²) that is 27.5 Å high.", "dft": "Plane-wave PAW DFT in our DFT code, with a cutoff of 570 eV (around which the plane waves fade out), the Γ point alone, Gaussian smearing of 0.02 eV and a dipole correction. Each gas is one molecule in a box, at the same cutoff. Structures were converged on r²SCAN+rVV10's own forces, to 0.03 eV/Å unless a doubt says otherwise, by our optimiser, in which a learned potential only chooses the next point. Each energy is then a single point with a search for lower electronic states, magnetic ones included. The values in HSE06-D3(BJ), rev-vdW-DF2, RPBE and ωB97M-V are such single points on r²SCAN+rVV10's structures, and not those methods' own minima or saddles. RPBE has no dispersion term, so can put a state that dispersion binds, as it does a large adsorbed molecule, far too high.", "search": "Each changed surface was searched with the potential PET-MAD-S 1.6, learned from r²SCAN without spin, with D3(BJ) added, in 528 relaxations from random starts, short hot dynamics, ligands placed anew, hops of anions and hops of protons. Only forms in which every ligand is whole and bonded to the reacting atom, and no other metal atom has moved by over 1.6 Å, were counted. Those counts include a deeper search, from new starts and with more moves of anions, for the surface with 1 acac on its In atom and 1 H on its O atoms. Molecules' shapes and spins were searched with the learned potential OrbMol-v2. DFT relaxed the lowest one or few of each, and its own lowest is given. A lower form may exist."}, "known_errors": ["This sort missed our check against whether acetylacetone etches oxide powders continuously, a little or not at all, which tests only an order. Over 9 cases, the energy of an atom's whole removal from one flat face in r²SCAN+rVV10 put 7 of 20 like pairs (35%) in the measured order, where the mark was 75% and chance gives 50%. So these energies alone don't tell which oxides an acid etches. No other acid was tested. Split afterwards, 4 of 6 pairs of one valence were right, but only 3 of the other 14. The likely reason is that these energies lack the entropy of the gas that is used up, and so favour a metal that takes more ligands.", "A search with twice the effort and another seed led DFT to a form of one of the changed surfaces over 0.1 eV lower in 11 of 46 repeated cases (by up to 1.33 eV). Those repeats were made without any deeper search. On halides, slabs with 1.5 to 2.1 times the atoms changed 12 cases' energies by 0.076 eV on average (2.1% of their mean size), and by at most 0.22. VASP, on the same structures and where it found the same total moments, changed 26 cases' energies by 0.035 eV on average (1.3% of their mean size), and by at most 0.18. A finer k-mesh changed 24 cases' energies by 0.007 eV on average (0.2% of their mean size), and by at most 0.08.", "With two or more ligands on the atom, one search alone can miss a far lower form. ", "Molecules and crystals passed our check of the changes between like cases, against measured or tabulated enthalpies, which include the vibrations that these energies lack. r²SCAN+rVV10's mean errors, with their shares of the enthalpies' mean size, were 0.17 eV (5%) for 19 sublimations of halides, 0.10 eV (9%) for 13 gaseous dimers and adducts, 0.31 eV (33%) for 9 gas reactions that each exchange two to four F for Cl (half of it from InF₃ alone) and 0.33 eV (35%) for 4 reactions that form gaseous acetylacetonates. In the first two groups its values mostly lie above the enthalpies. On r²SCAN+rVV10's structures the four shares were 4, 8, 50 and 52% in HSE06-D3(BJ); 11, 10, 39 and 46% in rev-vdW-DF2; 43, 42, 41 and 53% in RPBE; 4, 5, 35 and 24% in ωB97M-V.", "Energies are electronic ones, extrapolated to no smearing, with no zero-point, thermal or entropy terms and no spin–orbit coupling. They hold for this slab and coverage, and the slab's size wasn't varied for this case.", "These are differences between minima. No barrier was calculated, nor any decomposition of the ligands, and each gas is the one written molecule, though some would condense or form larger ones."], "values": [{"quantity": "energy to take up the last ligand from its acid", "definition": "[the starting surface] + Hacac → [the surface with 1 acac on its In atom and 1 H on its O atoms]", "eV": {"r²SCAN+rVV10": -2.26, "HSE06-D3(BJ)": -2.15, "rev-vdW-DF2": -1.73, "RPBE": -0.54, "ωB97M-V": -2.38}, "agreement": "The 4 methods with dispersion agree on the sign, and span 0.65 eV, or 29% of r²SCAN+rVV10's value. RPBE, without dispersion, has the same sign as r²SCAN+rVV10."}], "notes": ["In the search for the surface with 1 acac on its In atom and 1 H on its O atoms, DFT met a form 0.45 eV lower in which a ligand was no longer bonded to the reacting atom. That form was passed over, so the state may be metastable.", "With 1 acac, a ligand is mainly bonded to a neighbouring In atom."], "states": {"about": "All of these are r²SCAN+rVV10's, unless a key names another method. An atom's number is its place in the cell, and a bonded neighbour is any atom within about 1.3 times the sum of the covalent radii. A slab's gap and edges are those of the whole thin slab at its k-points, surface states and underside included, so they aren't the material's own. The dipole is the whole cell's, and is positive where its positive end is on top. Numbers differ from state to state. Positions are those of the reacting atom, its ligands and their bonded neighbours, or of the atoms around a vacancy, with the vacuum along +z.", "each": [{"state": "the starting surface", "formula": "In₄₈O₇₂", "bonded_neighbours_Å": {"In107": "O116 2.10, O78 2.13, O109 2.13, O110 2.15, O89 2.30"}, "bonds_that_tie_it_to_the_surface_Å": {"In107": [2.1, 2.13, 2.13, 2.15, 2.3]}, "bader_charges_e": {"In107": 1.91}, "gap_eV": {"r²SCAN+rVV10": 1.42, "HSE06-D3(BJ)": 2.39}, "band_edges_from_the_vacuum_eV": {"r²SCAN+rVV10": {"highest_filled": -6.51, "lowest_empty": -5.09}, "HSE06-D3(BJ)": {"highest_filled": -7.19, "lowest_empty": -4.8}}, "dipole_e_Å": 0.0, "positions_Å": "O78 5.51 3.12 10.99; O89 3.23 4.23 12.35; In107 5.17 3.21 13.09; O109 6.97 2.15 13.48; O110 5.53 5.29 13.48; O116 3.66 1.83 13.58"}, {"state": "the surface with 1 acac on its In atom and 1 H on its O atoms", "formula": "In₄₈C₅H₈O₇₄", "other_starts_relaxed_by_dft_lie_higher_by_eV": [0.17, 0.4], "bonded_neighbours_Å": {"In107": "O116 2.08, O110 2.14, O109 2.16, O78 2.16, O89 2.32", "H121": "O119 0.96"}, "bonds_that_tie_it_to_the_surface_Å": {"In107": [2.08, 2.14, 2.16, 2.16, 2.32]}, "ligands'_bonds_to_metal_atoms_Å": ["acac: O122–In105 2.45, O122–In107 2.71, O128–In94 2.20"], "rise_from_its_starting_place_Å": 0.03, "bader_charges_e": {"In107": 1.94, "O122": -1.25, "O128": -1.25, "sum over the ligands": -0.76}, "gap_eV": {"r²SCAN+rVV10": 1.45, "HSE06-D3(BJ)": 2.19}, "band_edges_from_the_vacuum_eV": {"r²SCAN+rVV10": {"highest_filled": -5.89, "lowest_empty": -4.44}, "HSE06-D3(BJ)": {"highest_filled": -6.35, "lowest_empty": -4.15}}, "dipole_e_Å": 0.61, "positions_Å": "O78 5.54 3.11 11.00; O89 3.26 4.24 12.21; In94 -0.27 5.97 12.73; In105 1.90 2.89 13.11; In107 5.14 3.24 13.12; O109 6.97 2.15 13.51; O110 5.53 5.32 13.46; O116 3.70 1.78 13.47; O119 0.06 1.99 14.08; H121 -0.05 2.02 15.04; O122 3.21 3.98 14.88; C123 3.23 4.69 15.92; C124 4.51 4.67 16.71; C125 2.18 5.53 16.34; C126 1.05 5.79 15.58; C127 0.08 6.86 16.00; O128 0.79 5.17 14.49; H129 4.45 5.24 17.64; H130 5.30 5.08 16.08; H131 4.78 3.63 16.93; H132 2.32 6.10 17.25; H133 0.30 7.28 16.98; H134 -0.93 6.46 15.98; H135 0.12 7.67 15.26"}, {"state": "Hacac", "formula": "C₅H₈O₂", "bonded_neighbours_Å": {"H1": "O8 1.03"}, "bader_charges_e": {"H1": 0.65, "O8": -1.2}}]}, "run_times": ["r²SCAN+rVV10 relaxation in our DFT code, with the learned potential PET-MAD choosing the steps, 5 runs (120 to 135 atoms): 43 to 717 s each on 16 vCPUs (AMD EPYC, Intel Xeon).", "r²SCAN+rVV10 single point in our DFT code, with a search for lower electronic states, 5 runs (120 to 135 atoms): 70 to 140 s each on 16 vCPUs (AMD EPYC).", "search for low forms with the learned potential PET-MAD and D3(BJ), 3 runs (122 to 135 atoms): 1,758 to 4,839 s each on 16 vCPUs (AMD EPYC, Intel Xeon).", "search for low forms with the learned potential PET-MAD and D3(BJ), 2 runs (120 to 122 atoms): 1,525 to 2,192 s each on 32 vCPUs (AMD EPYC).", "rev-vdW-DF2 single point in our DFT code, with a search for lower electronic states, 2 runs (120 to 135 atoms): 56 to 95 s each on 16 vCPUs (AMD EPYC, Intel Xeon).", "RPBE single point in our DFT code, with a search for lower electronic states, 2 runs (120 to 135 atoms): 35 to 76 s each on 16 vCPUs (AMD EPYC).", "HSE06-D3(BJ) single point in our DFT code, with a search for lower electronic states (120 atoms): 15 s on one H100.", "ωB97M-V single point in our DFT code, with a search for lower electronic states, 2 runs (120 to 135 atoms): 31 to 46 s each on one H200.", "HSE06-D3(BJ) single point in our DFT code, with a search for lower electronic states (135 atoms): 22 s on one H200.", "search for a molecule's low forms with the learned potential OrbMol-v2 (15 atoms): 105 s on 8 vCPUs (AMD EPYC).", "r²SCAN+rVV10 relaxation of a molecule in our DFT code, with the learned potential OrbMol-v2 choosing the steps (15 atoms): 28 s on 16 vCPUs (AMD EPYC).", "r²SCAN+rVV10 single point of a molecule in our DFT code, with a search for lower electronic states (15 atoms): 48 s on 8 vCPUs (AMD EPYC).", "rev-vdW-DF2 single point of a molecule in our DFT code, with a search for lower electronic states (15 atoms): 30 s on 8 vCPUs (AMD EPYC).", "RPBE single point of a molecule in our DFT code, with a search for lower electronic states (15 atoms): 18 s on 8 vCPUs (AMD EPYC).", "HSE06-D3(BJ) single point of a molecule in our DFT code, with a search for lower electronic states (15 atoms): 13 s on one H200.", "ωB97M-V single point of a molecule in our DFT code, with a search for lower electronic states (15 atoms): 21 s on one H200."]}